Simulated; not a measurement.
{"material": "amorphous SiO₂/largely crystalline HfO₂ with an oxide layer of 50% La and 50% Tm", "family": "dipole layers between amorphous silica and largely crystalline hafnia", "design": {"dopant": "La", "codopant": "Tm", "share": 50}, "added_cations_1e14_per_cm2": {"La": 3.63, "Tm": 3.63}, "method": "Learned potentials made this structure. NEP89 quenched the two films, and PET-MAD relaxed them, and then, with every mass set to 25 u, melted the middle of the stack at 5000 K, held it at 3200 K for 4.5 ps, cooled it to 1400 K in 9 ps and then to 100 K, and relaxed it. r²SCAN in our DFT code at 500 eV (PAW, Γ point, dipole correction) then relaxed it for up to 12 steps, towards 0.12 eV/Å. Atoms tagged 0 stayed where the potentials put them, and those tagged 2 moved as one body. The undoped stacks' and crystalline oxides' values were calculated beforehand in our DFT code, with the same PAW files. A threshold shift is the vacuum step of a blank, which is the same stack with a layer of HfO₂, less this stack's. The learned potential is poor for open 4f shells, so it melted Lu in place of Tm, and only the DFT relaxation tells the two apart. There Tm is trivalent, with its 4f electrons held in the core, so their levels are left out of the gap.", "check_against_measurements": "This method missed its check: for six elements, differences between mean shifts were 0.32 V off, where 0.25 was allowed and predicting no change gives 0.44. That supports a large change's direction, and not its size. The other quantities are unchecked. No measured shift was compared for Tm.", "limits": "There is no silicon channel, gate metal or fixed charge, and the layer was put at the interface by hand. The potentials have no explicit long-range electrostatics. PET-MAD's energies favour large dipoles more than r²SCAN's do, so it probably exaggerates differences between layers. The slab's free faces can set its gap. The melt's height is fixed by an assumed volume for each oxide, which the added thickness mostly repeats.", "note": "This is one small glass. Its step scatters from glass to glass by 0.6 to 1.2 V, depending on the layer, so only the mean of many is a prediction. A state's shares are as our DFT code divides it among the atoms, and another division would give other shares.", "caution": "Some of these results are doubtful; see the notes after them.", "zero_of_the_shifts": "The blank only adds HfO₂ to HfO₂, which should shift nothing, yet its vacuum step lies 0.26 ± 0.05 V from that of the stack with no layer, for an unknown cause. So the zero of these shifts is unsure by about that much, and those from the blank were mostly more negative than the measured ones.", "threshold_shift_of_all_cells_V": {"mean": -0.441, "standard_error": 0.075, "cells": 128, "mean_from_the_stack_with_no_layer": -0.177}, "r2SCAN": {"vacuum_step_hafnia_less_silica_eV": -0.235, "slab_gap_eV": 4.154, "highest_filled_state_shares": {"O": 0.94, "Si": 0.01, "Hf": 0.03, "Tm": 0.0, "La": 0.01}, "lowest_empty_state_shares": {"O": 0.65, "Si": 0.19, "Hf": 0.01, "Tm": 0.04, "La": 0.11}, "threshold_shift_V": -1.587, "largest_force_left_eV_per_angstrom": 0.086, "dopants": {"La": {"effective_coordination_number": 4.71, "oxygen_bond_angstrom": 2.366, "share_of_its_oxygens_on_Si": 0.59, "share_of_its_oxygens_on_Hf": 0.41}, "Tm": {"effective_coordination_number": 5.26, "oxygen_bond_angstrom": 2.229, "share_of_its_oxygens_on_Si": 0.5, "share_of_its_oxygens_on_Hf": 0.5}}, "Si_O_Si_bridges": 41, "oxygens_on_one_Si": 14, "O_O_bonds": 0}, "structure_from_the_learned_potentials": {"cell_angstrom": [10.5, 10.5, 29.0], "elements": "O O Si O O O O O O Si Si Si Si O O Si O Si O O O Si Si O O Si O O Si O O O O Si O Si Si O O Si O O O O O O O O Si O O O Si O O O O Si Si Si Si O Si Si O O O O O Si O O Hf O O Hf O Hf Hf O O O Hf Hf O O Hf O Hf O Hf O O O Hf O Hf O O O O O Hf O O O O O O O O O O O O O O O O Hf O O Hf Hf O O O Hf O O Hf Hf O O O Hf O O Hf Hf O Hf Hf Hf Tm O O La La O O O Tm O La O O O Tm O Tm La O O", "tags": "11001001010010001110111011101010100111100110100101100101011000010011101021212121212121112222221211111221222211121111211111121122221122221221212211111111111111111111", "positions_angstrom": [[1.011, 1.979, 10.458], [4.307, 8.729, 9.731], [0.344, 5.976, 6.067], [9.718, 9.804, 5.256], [0.809, 6.367, 13.847], [4.152, 6.838, 7.754], [7.251, 0.693, 5.14], [7.692, 4.92, 11.602], [0.529, 8.757, 7.374], [6.41, 1.25, 10.588], [0.458, 9.596, 8.746], [3.5, 6.407, 6.327], [7.452, 6.148, 10.47], [6.832, 5.11, 6.617], [0.654, 3.058, 7.799], [5.507, 4.121, 6.486], [6.854, 0.037, 9.592], [9.141, 8.884, 11.189], [7.982, 5.64, 9.03], [6.113, 8.684, 7.76], [2.887, 2.391, 8.754], [4.27, 3.116, 9.234], [8.257, 3.369, 11.692], [4.323, 5.068, 5.87], [10.323, 8.524, 12.183], [2.932, 8.416, 10.569], [4.702, 5.661, 12.577], [5.189, 3.599, 7.994], [1.304, 2.028, 8.856], [5.562, 2.706, 5.614], [5.842, 6.346, 10.334], [8.28, 10.356, 7.343], [8.016, 2.425, 13.04], [6.818, 10.139, 8.027], [4.544, 0.043, 5.224], [0.492, 2.349, 11.946], [3.191, 9.575, 15.465], [2.848, 9.073, 12.044], [9.644, 9.298, 9.68], [5.759, 1.071, 5.777], [3.595, 9.379, 7.374], [5.024, 1.964, 10.076], [1.779, 2.658, 12.87], [9.48, 6.137, 6.997], [0.824, 4.17, 15.099], [8.721, 3.647, 7.347], [3.735, 7.748, 5.365], [1.702, 8.973, 9.653], [0.486, 8.895, 5.74], [7.575, 2.438, 10.543], [8.124, 7.544, 11.008], [1.92, 6.02, 6.545], [4.563, 8.34, 8.178], [8.252, 0.326, 14.554], [1.916, 9.595, 5.296], [4.016, 4.374, 10.262], [0.292, 7.362, 5.171], [4.445, 5.798, 10.986], [8.621, 0.809, 13.088], [8.717, 0.44, 5.872], [3.476, 9.358, 5.746], [0.119, 4.393, 5.588], [10.071, 3.192, 6.583], [10.445, 5.568, 15.019], [9.642, 1.796, 5.87], [0.574, 0.648, 8.37], [3.117, 6.771, 10.778], [10.253, 1.206, 12.897], [2.013, 10.374, 14.554], [8.234, 5.179, 7.484], [8.4, 10.203, 11.89], [5.866, 0.78, 7.373], [6.642, 5.877, 22.333], [7.672, 8.854, 17.811], [4.893, 6.99, 22.042], [6.587, 7.123, 18.261], [6.64, 4.504, 23.805], [5.003, 4.491, 19.67], [1.394, 3.213, 23.433], [4.669, 8.045, 18.481], [3.143, 4.504, 23.804], [10.221, 5.702, 20.138], [8.393, 8.463, 23.429], [3.162, 1.183, 18.119], [1.395, 9.718, 21.847], [1.146, 0.293, 18.134], [8.342, 4.519, 19.626], [2.904, 2.181, 16.401], [3.141, 5.877, 22.331], [3.142, 9.754, 23.805], [10.143, 0.63, 22.329], [10.142, 4.506, 23.806], [3.143, 2.063, 23.86], [6.643, 7.313, 23.858], [1.21, 9.514, 19.658], [1.394, 4.468, 21.849], [10.45, 6.786, 18.275], [9.99, 3.255, 19.723], [3.176, 5.263, 20.197], [5.114, 5.559, 17.99], [6.657, 3.242, 20.017], [8.391, 4.468, 21.85], [8.393, 3.213, 23.433], [1.722, 7.93, 18.539], [10.143, 2.065, 23.857], [3.142, 7.313, 23.856], [4.893, 1.742, 22.043], [10.143, 7.316, 23.857], [8.382, 0.77, 18.32], [8.427, 6.09, 18.286], [4.632, 2.894, 18.333], [8.391, 9.718, 21.845], [9.935, 8.426, 19.463], [6.652, 0.452, 20.223], [10.086, 2.082, 16.457], [3.139, 10.495, 20.023], [8.392, 6.992, 22.042], [1.838, 2.544, 19.007], [8.064, 3.38, 17.913], [4.666, 3.409, 16.098], [3.652, 5.122, 15.776], [1.458, 5.402, 18.088], [10.214, 1.716, 18.455], [6.642, 0.627, 22.333], [6.602, 5.744, 20.143], [6.378, 4.276, 15.41], [10.142, 9.756, 23.799], [1.394, 8.463, 23.429], [4.892, 9.715, 21.848], [1.394, 1.745, 22.042], [8.308, 9.634, 19.627], [1.358, 4.318, 19.741], [4.894, 4.466, 21.847], [6.643, 2.063, 23.859], [6.643, 9.754, 23.804], [4.893, 8.461, 23.432], [5.194, 0.37, 18.23], [8.392, 1.744, 22.042], [3.142, 0.627, 22.333], [5.069, 9.53, 19.741], [1.392, 6.993, 22.041], [6.63, 1.878, 18.556], [10.142, 5.878, 22.333], [4.894, 3.212, 23.431], [1.374, 8.426, 13.514], [6.724, 8.36, 20.024], [10.126, 0.384, 20.203], [6.626, 9.957, 16.056], [2.747, 4.828, 13.695], [3.227, 9.999, 16.981], [2.829, 7.986, 15.335], [8.888, 5.087, 14.765], [1.213, 2.028, 15.142], [6.34, 7.414, 16.123], [3.958, 0.932, 12.945], [10.42, 6.619, 16.273], [9.881, 3.508, 11.637], [4.596, 9.987, 14.706], [3.242, 6.754, 17.321], [5.998, 0.764, 12.053], [8.16, 3.108, 15.801], [6.677, 6.115, 14.385], [6.386, 1.902, 16.437], [4.153, 2.86, 14.229]]}, "structure_after_r2SCAN": {"cell_angstrom": [10.5, 10.5, 29.0], "elements": "O O Si O O O O O O Si Si Si Si O O Si O Si O O O Si Si O O Si O O Si O O O O Si O Si Si O O Si O O O O O O O O Si O O O Si O O O O Si Si Si Si O Si Si O O O O O Si O O Hf O O Hf O Hf Hf O O O Hf Hf O O Hf O Hf O Hf O O O Hf O Hf O O O O O Hf O O O O O O O O O O O O O O O O Hf O O Hf Hf O O O Hf O O Hf Hf O O O Hf O O Hf Hf O Hf Hf Hf Tm O O La La O O O Tm O La O O O Tm O Tm La O O", "tags": "11001001010010001110111011101010100111100110100101100101011000010011101021212121212121112222221211111221222211121111211111121122221122221221212211111111111111111111", "positions_angstrom": [[1.06, 1.981, 10.388], [4.3, 8.727, 9.728], [0.344, 5.976, 6.067], [9.718, 9.804, 5.256], [0.746, 6.17, 13.511], [4.152, 6.838, 7.754], [7.251, 0.693, 5.14], [7.652, 4.948, 11.519], [0.529, 8.757, 7.374], [6.406, 1.271, 10.545], [0.458, 9.596, 8.746], [3.5, 6.407, 6.327], [7.38, 6.16, 10.388], [6.832, 5.11, 6.617], [0.654, 3.058, 7.799], [5.507, 4.121, 6.486], [6.852, 0.036, 9.581], [9.048, 8.867, 11.107], [8.012, 5.639, 9.008], [6.113, 8.684, 7.76], [2.911, 2.324, 8.635], [4.251, 3.063, 9.189], [8.242, 3.406, 11.571], [4.323, 5.068, 5.87], [10.163, 8.44, 12.135], [2.905, 8.35, 10.511], [4.714, 5.654, 12.41], [5.189, 3.599, 7.994], [1.331, 2.012, 8.803], [5.562, 2.706, 5.614], [5.783, 6.284, 10.138], [8.28, 10.356, 7.343], [8.005, 2.46, 12.904], [6.818, 10.139, 8.027], [4.544, 0.043, 5.224], [0.456, 2.345, 11.83], [3.166, 9.398, 15.228], [2.783, 8.946, 11.989], [9.621, 9.284, 9.629], [5.759, 1.071, 5.777], [3.595, 9.379, 7.374], [4.984, 1.906, 10.035], [1.746, 2.597, 12.75], [9.48, 6.137, 6.997], [0.836, 4.062, 14.906], [8.721, 3.647, 7.347], [3.735, 7.748, 5.365], [1.695, 8.963, 9.616], [0.486, 8.895, 5.74], [7.532, 2.485, 10.427], [7.976, 7.587, 10.896], [1.92, 6.02, 6.545], [4.563, 8.34, 8.178], [8.196, 0.441, 14.427], [1.916, 9.595, 5.296], [3.937, 4.307, 10.201], [0.292, 7.362, 5.171], [4.405, 5.757, 10.839], [8.558, 0.832, 12.939], [8.717, 0.44, 5.872], [3.476, 9.358, 5.746], [0.119, 4.393, 5.588], [10.071, 3.192, 6.583], [10.409, 5.401, 14.723], [9.642, 1.796, 5.87], [0.574, 0.648, 8.37], [3.071, 6.704, 10.608], [10.19, 1.195, 12.73], [1.967, 10.222, 14.389], [8.234, 5.179, 7.484], [8.339, 10.198, 11.784], [5.866, 0.78, 7.373], [6.618, 5.645, 21.968], [7.708, 8.598, 17.476], [4.869, 6.759, 21.677], [6.578, 6.897, 17.945], [6.616, 4.272, 23.44], [4.982, 4.281, 19.334], [1.37, 2.982, 23.068], [4.642, 7.774, 18.215], [3.119, 4.273, 23.439], [10.19, 5.496, 19.775], [8.369, 8.232, 23.064], [3.154, 0.992, 17.809], [1.371, 9.487, 21.482], [1.12, 0.107, 17.771], [8.317, 4.303, 19.27], [2.96, 1.971, 16.081], [3.117, 5.645, 21.966], [3.118, 9.522, 23.44], [10.119, 0.399, 21.964], [10.118, 4.275, 23.441], [3.119, 1.832, 23.495], [6.619, 7.082, 23.493], [1.187, 9.319, 19.292], [1.37, 4.236, 21.485], [10.404, 6.607, 17.931], [9.966, 3.052, 19.385], [3.149, 5.074, 19.813], [5.137, 5.285, 17.621], [6.638, 3.041, 19.713], [8.367, 4.237, 21.486], [8.369, 2.981, 23.068], [1.686, 7.734, 18.201], [10.119, 1.834, 23.492], [3.118, 7.081, 23.491], [4.869, 1.51, 21.678], [10.119, 7.084, 23.492], [8.338, 0.552, 17.948], [8.404, 5.866, 17.923], [4.595, 2.657, 18.074], [8.367, 9.486, 21.48], [9.919, 8.226, 19.132], [6.634, 0.24, 19.876], [10.054, 1.949, 16.17], [3.121, 10.296, 19.679], [8.368, 6.761, 21.677], [1.801, 2.355, 18.64], [8.014, 3.159, 17.591], [4.683, 3.274, 15.849], [3.618, 4.963, 15.523], [1.392, 5.217, 17.724], [10.177, 1.514, 18.13], [6.618, 0.396, 21.968], [6.577, 5.544, 19.786], [6.368, 4.111, 15.097], [10.118, 9.525, 23.434], [1.37, 8.232, 23.064], [4.868, 9.483, 21.483], [1.37, 1.513, 21.678], [8.292, 9.43, 19.274], [1.322, 4.126, 19.372], [4.87, 4.234, 21.483], [6.619, 1.832, 23.494], [6.619, 9.523, 23.439], [4.869, 8.229, 23.067], [5.216, 0.132, 17.882], [8.368, 1.512, 21.677], [3.118, 0.396, 21.969], [5.045, 9.305, 19.399], [1.368, 6.762, 21.676], [6.612, 1.686, 18.258], [10.118, 5.647, 21.969], [4.87, 2.981, 23.066], [1.267, 8.263, 13.413], [6.714, 8.157, 19.672], [10.094, 0.175, 19.841], [6.573, 9.787, 15.844], [2.74, 4.746, 13.488], [3.228, 9.746, 16.76], [2.802, 7.807, 15.064], [8.881, 4.88, 14.456], [1.2, 1.902, 14.924], [6.254, 7.276, 15.841], [3.921, 0.849, 12.782], [10.373, 6.542, 15.903], [9.865, 3.512, 11.473], [4.555, 9.839, 14.467], [3.22, 6.556, 17.043], [6.051, 0.808, 12.024], [8.097, 2.828, 15.441], [6.671, 5.976, 14.116], [6.286, 1.753, 16.145], [4.174, 2.775, 13.951]]}, "notes_on_the_results": {"known_limit": "Where our DFT code holds a lanthanide's 4f shell in the core, it uses pslibrary's PAW files with an added f projector. That projector was set by agreement with VASP, so a repeat in VASP isn't wholly independent. "}, "run_times": ["melt and quench of 2 cells with the learned potential PET-MAD, 64 runs (164 atoms): 2,121 to 5,505 s each on 4 vCPUs (AMD EPYC, Intel Xeon).", "r²SCAN relaxation in our DFT code, 128 runs (164 atoms): 119 to 1,366 s each on 16 vCPUs (AMD EPYC, Intel Xeon).", "HSE06 single point in our DFT code, 4 runs (164 atoms): 464 to 1,400 s each on 16 vCPUs (AMD EPYC, Intel Xeon)."]}